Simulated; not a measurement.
{"title": "First ligand exchange, on α-cristobalite SiO₂(101) with 4.9 single silanols per nm²: SiH₂I₂ binds at O–H and loses I as HI, helped by one pyridine from the gas, which leaves bound to the hydrogen halide", "sort": "first ligand exchange", "process": "Steps of this sort occur in a precursor's half-cycle of atomic layer deposition. These molecules and this surface are one of many combinations that were calculated for comparison, and need not be a working process.", "equation": "O–H* + SiH₂I₂ + pyridine → O–SiH₂I* + pyridine·HI", "notation": "A star marks what is bound to the surface. Energies from the gas include the helping molecule's own adsorption.", "surface": "α-cristobalite SiO₂(101) with 4.9 single silanols per nm²", "molecules": ["SiH₂I₂, diiodosilane", "pyridine"], "series": [{"series": "on α-cristobalite SiO₂(101) with 4.9 single silanols per nm²: SiH₂L₂ binds at O–H and loses L as HL, helped by one pyridine from the gas, which leaves bound to the hydrogen halide", "what_changes": "the ligand L", "here": "I"}, {"series": "on α-cristobalite SiO₂(101) with 4.9 single silanols per nm²: SiH₂I₂ binds at O–H and loses I as HI, with or without a helper, whose own adsorption counts in energies from the gas", "what_changes": "the helping molecule", "here": "one pyridine from the gas, which leaves bound to the hydrogen halide"}], "method": {"slab": "The slab was cut from the bulk crystal, with two sheets of tetrahedra. Its lowest layers are held at the bulk's places, and their cut bonds are capped with H. Its top was annealed with the learned potential PET-MAD-S 1.6, and r²SCAN+rVV10 then chose among several forms. The cell has r²SCAN+rVV10's own lattice constants. For this record DFT relaxed all but the 40 held atoms of the slab's 112 (Si₃₂H₁₆O₆₄), in a periodic cell of 12.86 by 12.86 Å at 99° (1.63 nm²) that is 25 Å high. Any DFT that went into making the slab beforehand, as for its lattice constants, was done in our DFT code, another plane-wave PAW code.", "dft": "Plane-wave PAW DFT in VASP 6.6.1, with a cutoff of 500 eV, the Γ point alone, Gaussian smearing of 0.01 eV and a dipole correction. Each gas is one molecule in a box, at the same cutoff. The PAW datasets are VASP's C_GW_new, H_GW, I, N_GW_new, O_GW_new and Si, whose projectors are applied in real space on slabs. Structures were converged on r²SCAN+rVV10's own forces, to 0.03 eV/Å unless a doubt says otherwise, by our optimiser, in which a learned potential only chooses the next point. Each energy is then a single point from a fresh start, with its total moment held at a whole number. Where a closed shell on a slab had orbitals that polarise easily, or a narrow gap, a start with opposed moments was tried too, and a triplet if that won, if the gap was narrow or, in r²SCAN+rVV10, if one atom had filled and empty levels close together. A molecule with a small gap was tried at other total moments. Other methods began from r²SCAN+rVV10's moments, and on a slab kept an open shell's total. The lowest state is given, and that search can miss a lower one. The values in HSE06-D3(BJ), rev-vdW-DF2 and RPBE are such single points on r²SCAN+rVV10's structures, and not those methods' own minima or saddles. RPBE has no dispersion term, so can put a state that dispersion binds, as it does a large adsorbed molecule, far too high. Short launches in RPBE start each run, seed its spins, and print the charges of r²SCAN+rVV10's orbitals, which they then hold still. Their energies and forces, of which VASP can warn, aren't used.", "search": "Paths were searched with the potential PET-MAD (PET-MAD-S 1.6, learned from r²SCAN without spin), with D3(BJ) added. From 4 choices of reacting atoms it relaxed 332 poses with the bonds half made, tried to climb from 53 of them to saddles, and drove the bonds from 20 other starts, and found 10 paths, repeats included. A second learned potential made 173 further searches for saddles and relaxed 200 poses of the adsorbed gas. The path that is given began as the second potential's proposal. 9 of the lowest paths were then tried in DFT. The record gives one that runs downhill from the gas if there is one, and otherwise the lowest, preferring those without side reactions. Each saddle has a negative curvature in DFT, and was followed down on both sides. A lower path, or another reaction altogether, may exist. Any barrier between the gas and the path's start wasn't searched for in DFT.", "clusters": "A value “on a cluster” is the slab's in HSE06-D3(BJ), plus the named method's less HSE06-D3(BJ)'s on C5H11I2NOSi2, which is cut from each structure around the reacting atoms, with H on its 3 cut bonds. A gas is its own cluster. Those runs are PySCF's, all-electron and scalar-relativistic (X2C), with density fitting and no counterpoise correction. The functionals are in x2c-TZVPPall with added diffuse functions, and the VV10 and rVV10 terms are evaluated on densities that were converged without them. Whatever the cluster leaves out, such as most of a molecule's binding by dispersion, stays the hybrid's. As a test of the cut, the change from r²SCAN+rVV10 to HSE06-D3(BJ) in the barrier differs by 0.01 eV between cluster and slab, or 3% of that value. In six other cases, ωB97M-V's values on a cluster lay a mean 0.07 eV (6%) from its values on the whole slab in our DFT code, mostly binding more, and 0.19 eV (25%) for one adsorption.", "zero_point_terms": "They are harmonic, from the vibrations of 19 atoms at and around the reacting bonds, with all the others held. Each is for r²SCAN+rVV10's own states, and needn't suit a method whose value is between others. DFT's are from central differences of 0.03 Å, which soften the turning of an X–H, so that a free H₂'s or HF's reads up to about 200i cm⁻¹. "}, "known_errors": ["This sort of step missed our check against measurements. Against 4 measured apparent activation energies, of silanes with silica's OH and of water with Al–CH₃, with zero-point terms added, r²SCAN+rVV10 was off by 0.27 eV on average (31% of their mean size), and too low in 2. On the same structures the error was 0.26 eV (30%) in HSE06-D3(BJ), 0.28 eV (33%) in rev-vdW-DF2, 0.48 eV (56%) in RPBE. Of 5 differences over 0.3 eV between those cases, r²SCAN+rVV10 had the right sign in 3, and was off by 0.45 eV (55%) on average. One reference was measured in supercritical CO₂, and one is our slope through two measured rates. No barrier of a metal precursor, or on a nitride, was checked. As a rough test of energies, one molecule's ligand exchanges in r²SCAN+rVV10 released this share of a whole cycle's measured heat, which includes the film's condensation: 72% for Al₂O₃. These checks, and any counts of repeated searches, are from calculations in our DFT code, another code. On our DFT code's structures for 81 cases, VASP's barriers and energies differed from that code's by a mean 0.016 eV in r²SCAN+rVV10 (1.4% of their mean size), by 0.009 eV or less in HSE06-D3(BJ) and RPBE (under 1%), and by 0.031 eV in rev-vdW-DF2 (3%). In the 38 quickest of 64 cases that were repeated whole, r²SCAN+rVV10's values differed by a median 0.013 eV (1%). But three of those searches ended with another path or site, and had values up to fourfold, or 1.5 eV, apart.", "In 97 random steps of this kind, searched with one potential, a second search with twice the tries found a path more than 0.1 eV lower, or one with no barrier, in 16, where barriers averaged 0.9 eV. Three slower ones hadn't ended, and neither search can find a mechanism that wasn't among its routes.", "In our DFT code, a finer k-mesh moved barriers and reaction energies by under 0.01 eV on average (under 1%), and by 0.17 eV at most.", "Energies are electronic ones, extrapolated to no smearing, with no zero-point, thermal or entropy terms and no spin–orbit coupling. They hold for this slab and coverage, and the slab's size wasn't varied for this case."], "reacting_bonds": {"site_and_mechanism": "at an OH bonded to one Si, with that group's own hydrogen, with pyridine taking the proton", "bonds_to_form": ["Si113–O98"], "bonds_to_break": ["O98–H102", "Si113–I117"], "pairs_that_the_search_drew_together": ["H102–N121", "H102–I117"]}, "outcome": "Two saddles were found on the path. The path's largest rise is from the path's end to the products apart.", "values": [{"quantity": "barrier", "definition": "The energy of saddle 1 less that of the adsorbed complex. It's the path's largest rise from a minimum to a later saddle. The path itself starts 0.22 eV above the latter, and no barrier between those two was calculated.", "eV": {"r²SCAN+rVV10": 0.32, "HSE06-D3(BJ)": 0.35, "rev-vdW-DF2": 0.35, "RPBE": 0.34, "ωB97M-V on a cluster": 0.41}, "agreement": "The slab's 3 methods with dispersion span 0.03 eV, or 9% of r²SCAN+rVV10's value.", "zero_point_term_to_add_eV": {"r²SCAN+rVV10": -0.02}}, {"quantity": "saddle's energy from the gas", "definition": "The energy of saddle 1 less that of the reactants apart. It's negative where the saddle lies below the gas's level.", "eV": {"r²SCAN+rVV10": -1.13, "HSE06-D3(BJ)": -1.3, "rev-vdW-DF2": -1.06, "RPBE": 0.44, "ωB97M-V on a cluster": -1.2}, "agreement": "The slab's 3 methods with dispersion agree on the sign, and span 0.24 eV, or 21% of r²SCAN+rVV10's value. RPBE, without dispersion, has the opposite sign to r²SCAN+rVV10.", "zero_point_term_to_add_eV": {"r²SCAN+rVV10": 0.03}}, {"quantity": "reverse barrier", "definition": "The energy of saddle 1 less that of the path's end. It's the largest such rise on the way back from the path's end.", "eV": {"r²SCAN+rVV10": 1.07, "HSE06-D3(BJ)": 1.04, "rev-vdW-DF2": 0.96, "RPBE": 0.82, "ωB97M-V on a cluster": 1.14}, "agreement": "The slab's 3 methods with dispersion span 0.11 eV, or 10% of r²SCAN+rVV10's value.", "zero_point_term_to_add_eV": {"r²SCAN+rVV10": -0.1}}, {"quantity": "largest rise", "definition": "Each method's own largest rise from one state to a later one, between the reactants and the products, among the states that it calculated. In r²SCAN+rVV10 it's from the path's end to the products apart.", "eV": {"r²SCAN+rVV10": 1.14, "HSE06-D3(BJ)": 1.21, "rev-vdW-DF2": 1.09, "RPBE": 0.44, "ωB97M-V on a cluster": 1.24}, "agreement": "The slab's 3 methods with dispersion span 0.12 eV, or 11% of r²SCAN+rVV10's value.", "zero_point_term_to_add_eV": {"r²SCAN+rVV10": -0.1}}, {"quantity": "adsorption energy", "definition": "The energy of the adsorbed complex less that of the reactants apart. It's negative where the gas binds, before it reacts. Only places near the reacting sites were searched.", "eV": {"r²SCAN+rVV10": -1.45, "HSE06-D3(BJ)": -1.65, "rev-vdW-DF2": -1.41, "RPBE": 0.1, "ωB97M-V on a cluster": -1.6}, "agreement": "The slab's 3 methods with dispersion agree on the sign, and span 0.24 eV, or 17% of r²SCAN+rVV10's value. RPBE, without dispersion, has the opposite sign to r²SCAN+rVV10.", "zero_point_term_to_add_eV": {"r²SCAN+rVV10": 0.05}}, {"quantity": "reaction energy", "definition": "The energy of the products apart less that of the reactants apart. It's negative where the step releases energy. The surface after was relaxed from this path's end, and may not be in its lowest form.", "eV": {"r²SCAN+rVV10": -1.06, "HSE06-D3(BJ)": -1.13, "rev-vdW-DF2": -0.93, "RPBE": -0.47, "ωB97M-V on a cluster": -1.1}, "agreement": "The slab's 3 methods with dispersion agree on the sign, and span 0.20 eV, or 19% of r²SCAN+rVV10's value. RPBE, without dispersion, has the same sign as r²SCAN+rVV10.", "zero_point_term_to_add_eV": {"r²SCAN+rVV10": 0.03}}, {"quantity": "reaction energy to the lowest product found", "definition": "The same equation's energy, to the lowest product of a separate search over sites and conformers, which a learned potential proposed and DFT relaxed. No path to that product was calculated. This case's series take this value. Its route or site, before it relaxed: at an OH bonded to one Si, with that group's own hydrogen, with pyridine taking the proton. In it O105 is bonded to Si81 and Si113; Si113 is bonded to H115, H114, O105 and I117.", "eV": {"r²SCAN+rVV10": -1.14, "HSE06-D3(BJ)": -1.14, "rev-vdW-DF2": -0.99, "RPBE": -0.46}, "agreement": "The slab's 3 methods with dispersion agree on the sign, and span 0.15 eV, or 13% of r²SCAN+rVV10's value. RPBE, without dispersion, has the same sign as r²SCAN+rVV10."}, {"quantity": "reaction energy before anything leaves", "definition": "The energy of the path's end less that of the reactants apart.", "eV": {"r²SCAN+rVV10": -2.2, "HSE06-D3(BJ)": -2.34, "rev-vdW-DF2": -2.02, "RPBE": -0.38, "ωB97M-V on a cluster": -2.34}, "agreement": "The slab's 3 methods with dispersion agree on the sign, and span 0.32 eV, or 15% of r²SCAN+rVV10's value. RPBE, without dispersion, has the same sign as r²SCAN+rVV10.", "zero_point_term_to_add_eV": {"r²SCAN+rVV10": 0.13}}, {"quantity": "desorption energy of what leaves", "definition": "The energy of the products apart less that of the path's end. It includes the surface's relaxation afterwards, and no barrier to it was searched for.", "eV": {"r²SCAN+rVV10": 1.14, "HSE06-D3(BJ)": 1.21, "rev-vdW-DF2": 1.09, "RPBE": -0.09, "ωB97M-V on a cluster": 1.24}, "agreement": "The slab's 3 methods with dispersion agree on the sign, and span 0.12 eV, or 11% of r²SCAN+rVV10's value. RPBE, without dispersion, has the opposite sign to r²SCAN+rVV10.", "zero_point_term_to_add_eV": {"r²SCAN+rVV10": -0.1}}], "rate_constants": {"about": "log₁₀ of rates in s⁻¹ over one saddle at one site, by harmonic transition-state theory. Each takes its method's energies, and r²SCAN+rVV10's quantum vibrations of the atoms that the zero-point terms cover, with those under 50 cm⁻¹ raised to that. The spread is that of the methods with dispersion. It isn't the whole error, since tunnelling, other paths, anharmonic motion and the other atoms' entropy are left out. None is given where a barrier is too low for the theory, or from a molecule that the method binds by under 3kT. They haven't been checked against measurements, and aren't rates of growth or etching.", "tables": [{"of": "From the adsorbed complex over saddle 1. The molecule can desorb instead, so this doesn't rank gases by how readily they react. Another stretch of the step rises by more than this barrier, so the whole step can be slower.", "rates": [{"celsius": 100, "log10_per_second": {"r²SCAN+rVV10": 7.7, "HSE06-D3(BJ)": 7.1, "rev-vdW-DF2": 7.2, "RPBE": null, "ωB97M-V on a cluster": 6.4}, "spread_in_decades": 1.3}, {"celsius": 200, "log10_per_second": {"r²SCAN+rVV10": 8.4, "HSE06-D3(BJ)": 8.0, "rev-vdW-DF2": 8.1, "RPBE": null, "ωB97M-V on a cluster": 7.5}, "spread_in_decades": 0.9}, {"celsius": 300, "log10_per_second": {"r²SCAN+rVV10": 8.9, "HSE06-D3(BJ)": 8.6, "rev-vdW-DF2": 8.6, "RPBE": null, "ωB97M-V on a cluster": 8.1}, "spread_in_decades": 0.8}, {"celsius": 400, "log10_per_second": {"r²SCAN+rVV10": 9.2, "HSE06-D3(BJ)": 8.9, "rev-vdW-DF2": 9.0, "RPBE": null, "ωB97M-V on a cluster": 8.6}, "spread_in_decades": 0.6}]}, {"of": "Backwards from the path's end over saddle 1. The molecule can desorb instead, so this doesn't rank gases by how readily they react.", "rates": [{"celsius": 100, "log10_per_second": {"r²SCAN+rVV10": -1.2, "HSE06-D3(BJ)": -0.8, "rev-vdW-DF2": 0.3, "RPBE": null, "ωB97M-V on a cluster": -2.2}, "spread_in_decades": 2.5}, {"celsius": 200, "log10_per_second": {"r²SCAN+rVV10": 1.6, "HSE06-D3(BJ)": 1.9, "rev-vdW-DF2": 2.8, "RPBE": null, "ωB97M-V on a cluster": 0.8}, "spread_in_decades": 2.0}, {"celsius": 300, "log10_per_second": {"r²SCAN+rVV10": 3.5, "HSE06-D3(BJ)": 3.7, "rev-vdW-DF2": 4.4, "RPBE": null, "ωB97M-V on a cluster": 2.8}, "spread_in_decades": 1.6}, {"celsius": 400, "log10_per_second": {"r²SCAN+rVV10": 4.7, "HSE06-D3(BJ)": 4.9, "rev-vdW-DF2": 5.6, "RPBE": null, "ωB97M-V on a cluster": 4.2}, "spread_in_decades": 1.4}]}]}, "notes": ["HSE06-D3(BJ)'s exact exchange is on VASP's coarser grid (PRECFOCK = Fast). "], "states": {"about": "All of these are r²SCAN+rVV10's, unless a key names another method. An atom's number is its place in the cell, and a bonded neighbour is any atom within about 1.3 times the sum of the covalent radii, which at a saddle can be a mere contact. Energies count from the surface before the step, with any arriving gas far away. An imaginary wavenumber is from DFT's curvature along a direction that the optimiser's model gave, so its size is roughly a lower limit. Stiff vibrations are the harmonic ones above 1300 cm⁻¹, of the atoms around the reacting bonds alone. A slab's gap and edges are those of the whole thin slab at its k-points, surface states and underside included, so they aren't the material's own. Where a molecule has no bound empty level, its LUMO is a state of its box. The dipole is the whole cell's, and is positive where its positive end is on top. Bader's charges are from VASP's smooth valence density, in basins that critic2 found, and in tests lay up to 0.23 e from those of our DFT code (about 6% of Si's, and 10% of H's). Bader's charges are left out where their basins were doubtful, and on a slab with covalent bonds between like atoms, where their signs can mislead. Hirshfeld's are on another scale, and are usually several times smaller. ", "in_order": [{"state": "the surface before the step", "is": "a minimum", "lengths_Å": {"O98–H102": 0.97}, "stiff_vibrations_per_cm": [3705], "bonded_neighbours_Å": {"O98": "H102 0.97, Si74 1.63", "H102": "O98 0.97"}, "bader_charges_e": {"O98": -1.49, "H102": 0.69}, "hirshfeld_charges_e": {"O98": -0.29, "H102": 0.15}, "gap_eV": {"r²SCAN+rVV10": 6.71, "HSE06-D3(BJ)": 7.75}, "band_edges_from_the_vacuum_eV": {"r²SCAN+rVV10": {"highest_filled": -8.31, "lowest_empty": -1.59}, "HSE06-D3(BJ)": {"highest_filled": -9.19, "lowest_empty": -1.44}}, "dipole_e_Å": -0.1}, {"state": "the first arriving gas", "is": "a molecule of SiH₂I₂", "lengths_Å": {"Si113–I117": 2.43}, "stiff_vibrations_per_cm": [2241, 2260], "bonded_neighbours_Å": {"Si113": "H114 1.48, H115 1.48, I117 2.43, I116 2.43", "I117": "Si113 2.43"}, "bader_charges_e": {"Si113": 2.34, "I117": -0.56}, "hirshfeld_charges_e": {"Si113": 0.25, "I117": -0.06}, "homo_lumo_gap_eV": {"r²SCAN+rVV10": 4.9, "HSE06-D3(BJ)": 5.48}}, {"state": "the second arriving gas", "is": "a molecule of C₅H₅N", "bonded_neighbours_Å": {"N121": "C120 1.33, C122 1.33"}, "hirshfeld_charges_e": {"N121": -0.17}, "homo_lumo_gap_eV": {"r²SCAN+rVV10": 4.55, "HSE06-D3(BJ)": 5.77}}, {"state": "the adsorbed complex", "is": "a minimum off the path, the lowest that was found with the gas whole, which may lie at another site", "energy_eV": -1.45, "lengths_Å": {"Si113–I117": 2.44, "N121–H110": 1.63, "I116–H111": 2.79}, "bonded_neighbours_Å": {"H110": "O106 1.02", "H111": "O107 0.97", "Si113": "H114 1.47, H115 1.48, I117 2.44, I116 2.46", "I116": "Si113 2.46", "I117": "Si113 2.44", "N121": "C122 1.34, C120 1.34"}, "hirshfeld_charges_e": {"H110": 0.1, "H111": 0.13, "Si113": 0.26, "I116": 0.01, "I117": 0.0, "N121": -0.09}, "gap_eV": {"r²SCAN+rVV10": 4.61, "HSE06-D3(BJ)": 5.38}, "dipole_e_Å": 0.39}, {"state": "the path's start", "is": "a minimum", "energy_eV": -1.23, "lengths_Å": {"Si113–O98": 3.41, "O98–H102": 1.03, "Si113–I117": 2.46, "H102–N121": 1.6, "H102–I117": 3.59}}, {"state": "saddle 1", "is": "a saddle", "energy_eV": -1.13, "lengths_Å": {"Si113–O98": 2.28, "O98–H102": 1.1, "Si113–I117": 2.5, "H102–N121": 1.42, "H102–I117": 3.4}, "angles_deg": {"H102–O98–Si113": 101, "I117–Si113–O98": 85}, "bonded_neighbours_Å": {"O98": "H102 1.10, Si74 1.63", "H102": "O98 1.10", "Si113": "H115 1.46, H114 1.47, I117 2.50, I116 2.53", "I117": "Si113 2.50", "N121": "C122 1.34, C120 1.34"}, "hirshfeld_charges_e": {"O98": -0.28, "H102": 0.09, "Si113": 0.26, "I117": 0.0, "N121": -0.06}, "gap_eV": {"r²SCAN+rVV10": 3.75, "HSE06-D3(BJ)": 4.59}, "dipole_e_Å": 0.1}, {"state": "intermediate 1", "is": "a minimum", "energy_eV": -1.56, "lengths_Å": {"Si113–O98": 1.75, "O98–H102": 1.71, "Si113–I117": 2.53, "H102–N121": 1.05, "H102–I117": 3.61}, "bonded_neighbours_Å": {"O98": "Si74 1.63, Si113 1.75", "H102": "N121 1.05", "Si113": "H115 1.46, H114 1.48, O98 1.75, I117 2.53, I116 2.91", "I117": "Si113 2.53", "N121": "H102 1.05, C122 1.34, C120 1.34"}, "hirshfeld_charges_e": {"O98": -0.3, "H102": 0.11, "Si113": 0.28, "I117": -0.04, "N121": 0.0}, "gap_eV": {"r²SCAN+rVV10": 1.83, "HSE06-D3(BJ)": 2.61}, "dipole_e_Å": 0.0}, {"state": "saddle 2", "is": "a saddle", "energy_eV": -1.48, "lengths_Å": {"Si113–O98": 1.72, "O98–H102": 2.02, "Si113–I117": 2.75, "H102–N121": 1.03, "H102–I117": 2.84}, "angles_deg": {"H102–O98–Si113": 95, "I117–Si113–O98": 85}, "bonded_neighbours_Å": {"O98": "Si74 1.63, Si113 1.72", "H102": "N121 1.03", "Si113": "H114 1.48, H115 1.48, O98 1.72, I116 2.68, I117 2.75", "I117": "Si113 2.75", "N121": "H102 1.03, C120 1.34, C122 1.34"}, "hirshfeld_charges_e": {"O98": -0.31, "H102": 0.11, "Si113": 0.28, "I117": -0.12, "N121": 0.01}, "gap_eV": {"r²SCAN+rVV10": 2.01, "HSE06-D3(BJ)": 2.82}, "dipole_e_Å": 0.13}, {"state": "the path's end", "is": "a minimum", "energy_eV": -2.2, "lengths_Å": {"Si113–O98": 1.64, "O98–H102": 2.97, "Si113–I117": 3.88, "H102–N121": 1.05, "H102–I117": 2.49}, "bonded_neighbours_Å": {"O98": "Si74 1.63, Si113 1.64", "H102": "N121 1.05", "Si113": "H114 1.47, H115 1.48, O98 1.64, I116 2.43", "I117": "none", "N121": "H102 1.05, C120 1.34, C122 1.34"}, "hirshfeld_charges_e": {"O98": -0.3, "H102": 0.1, "Si113": 0.33, "I117": -0.34, "N121": 0.01}, "gap_eV": {"r²SCAN+rVV10": 1.91, "HSE06-D3(BJ)": 2.71}, "dipole_e_Å": 0.18}, {"state": "the surface after the step", "is": "a minimum", "lengths_Å": {"Si113–O98": 1.62}, "stiff_vibrations_per_cm": [2243, 2255], "bonded_neighbours_Å": {"O98": "Si113 1.62, Si74 1.62", "Si113": "H115 1.48, H114 1.48, O98 1.62, I116 2.45"}, "bader_charges_e": {"O98": -1.64, "Si113": 2.68}, "hirshfeld_charges_e": {"O98": -0.3, "Si113": 0.38}, "gap_eV": {"r²SCAN+rVV10": 5.68, "HSE06-D3(BJ)": 6.29}, "band_edges_from_the_vacuum_eV": {"r²SCAN+rVV10": {"highest_filled": -7.16, "lowest_empty": -1.47}, "HSE06-D3(BJ)": {"highest_filled": -7.63, "lowest_empty": -1.34}}, "dipole_e_Å": 0.09}, {"state": "the leaving gas", "is": "a molecule of C₅H₆NI", "lengths_Å": {"H102–N121": 1.14, "H102–I117": 2.06}, "bonded_neighbours_Å": {"H102": "N121 1.14, I117 2.06", "I117": "H102 2.06", "N121": "H102 1.14, C122 1.33, C120 1.33"}, "hirshfeld_charges_e": {"H102": 0.04, "I117": -0.53, "N121": -0.01}, "homo_lumo_gap_eV": {"r²SCAN+rVV10": 1.24, "HSE06-D3(BJ)": 1.97}}]}, "structures": {"about": "Positions in Å of the reacting groups and the atoms that hold them, with the vacuum along +z. The slab is periodic in its plane, so two bonded atoms may be printed a cell apart. The minima and saddles are r²SCAN+rVV10's.", "the path's start": "Si74 1.17 10.64 12.38; O98 1.25 11.42 13.80; H102 0.47 11.32 14.46; Si113 2.60 9.70 16.41; H114 1.19 9.34 16.67; H115 2.99 9.52 15.00; I116 4.03 8.30 17.80; I117 2.89 12.07 17.01; C118 -2.95 11.24 17.17; C119 -2.61 10.10 16.45; C120 -1.50 10.16 15.61; N121 -0.75 11.25 15.48; C122 -1.07 12.34 16.19; C123 -2.17 12.38 17.04; H124 -3.81 11.23 17.83; H125 -3.20 9.20 16.50; H126 -1.22 9.30 15.01; H127 -0.43 13.21 16.06; H128 -2.40 13.29 17.58", "saddle 1": "Si74 1.15 10.57 12.46; O98 1.16 11.04 14.02; H102 0.21 11.18 14.57; Si113 2.50 10.23 15.68; H114 1.23 9.63 16.09; H115 3.21 9.83 14.47; I116 4.07 9.16 17.35; I117 2.67 12.61 16.43; C118 -3.18 11.53 16.99; C119 -2.85 10.31 16.41; C120 -1.72 10.24 15.61; N121 -0.94 11.30 15.39; C122 -1.25 12.47 15.96; C123 -2.36 12.63 16.76; H124 -4.07 11.62 17.61; H125 -3.47 9.43 16.54; H126 -1.44 9.32 15.12; H127 -0.57 13.29 15.76; H128 -2.59 13.60 17.19", "saddle 2": "Si74 1.21 10.64 12.47; O98 1.39 11.01 14.04; H102 0.07 11.96 15.24; Si113 2.26 10.25 15.33; H114 1.18 9.85 16.25; H115 2.76 9.14 14.49; I116 4.31 9.59 16.93; I117 2.57 12.80 16.30; C118 -3.40 12.18 16.63; C119 -3.00 11.05 15.94; C120 -1.71 10.99 15.45; N121 -0.88 12.02 15.65; C122 -1.23 13.13 16.32; C123 -2.51 13.23 16.83; H124 -4.42 12.25 17.01; H125 -3.67 10.21 15.75; H126 -1.31 10.15 14.89; H127 -0.46 13.89 16.42; H128 -2.80 14.13 17.36", "the path's end": "Si74 1.20 10.52 12.43; O98 1.06 10.78 14.04; H102 -0.03 12.67 16.05; Si113 0.78 9.72 15.26; H114 0.27 10.46 16.42; H115 -0.20 8.72 14.79; I116 2.75 8.50 15.99; I117 2.39 13.05 16.46; C118 -3.72 13.40 16.35; C119 -3.31 12.30 15.61; C120 -1.95 12.04 15.51; N121 -1.07 12.84 16.12; C122 -1.44 13.92 16.83; C123 -2.78 14.22 16.97; H124 -4.78 13.63 16.43; H125 -4.01 11.65 15.11; H126 -1.56 11.21 14.93; H127 -0.62 14.49 17.26; H128 -3.07 15.09 17.54"}, "run_times": ["search for the step's paths with the learned potential PET-MAD and D3(BJ) (128 atoms): 18,950 s on 16 vCPUs (AMD EPYC).", "first guesses at the step's saddles with the learned potential PET-MAD and D3(BJ) (128 atoms): 515 s on 16 vCPUs (AMD EPYC).", "searches for saddles and their ends with a learned potential, and not DFT, 3 runs (128 atoms): 46 to 335 s each on one shared H100.", "relaxations with a learned potential, and not DFT, 2 runs (115 to 128 atoms): 34 to 65 s each on one shared H100.", "checks of the proposed structures with the learned potential PET-MAD and D3(BJ), 2 runs (128 atoms): 90 to 320 s each on 8 vCPUs (AMD EPYC).", "search for the lowest product with the learned potential PET-MAD and D3(BJ) (128 atoms): 423 s on 16 vCPUs (Intel Xeon).", "single points of a molecule or a capped cluster in HSE06-D3(BJ), ωB97M-V, r²SCAN+rVV10, in a triple-zeta basis, in PySCF, 5 runs (5 to 13 atoms): 43 to 122 s each on 8 vCPUs (AMD EPYC, Intel Xeon).", "single points of a molecule or a capped cluster in HSE06-D3(BJ), ωB97M-V, r²SCAN+rVV10, in a triple-zeta basis, in PySCF, 5 runs (22 atoms): 212 to 339 s each on 16 vCPUs (AMD EPYC, Intel Xeon)."]}